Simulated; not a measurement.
{"property": "migration barrier of a dopant or an impurity", "host": "ZnTe", "host_structure": "zinc-blende", "guest": "As", "defect": "interstitial As", "charge": -1, "unpaired_electrons": 0, "choice_of_charge": "A rough first look in r²SCAN tried the charges +3, +1, 0 and −1. This one was taken as the lowest of those over part of the gap. It needn't be the stable one at a given Fermi level.", "definition": "The highest point of the lowest path that was found on which the guest can travel without end in at least one direction, counted from the defect's lowest form (a form is a relaxed local minimum), at a fixed charge and spin. As for diffusion in equilibrium, the path needn't pass through that form, though a guest that starts there has to get out of it first. The guest may take a host atom's site while that atom stays beside it (within 3.3 Å for the lowest form, unless the path has a lower one, and about 4.7 Å on the way, or 0.3 Å more in the larger cell). It leaves out the energy to form the defect, and any trapping at others.", "method": "Plane-wave PAW DFT in our DFT code, on the host's r²SCAN lattice, with the supercell fixed and all atoms free. Forms were relaxed from many starts and joined by climbing-image elastic bands, in r²SCAN at 420 eV, in 64 sites with 2×2×2 k-points. The search then went on from its low forms and hops in 128 sites with one mean-value k-point. In all it took 127 relaxations and 113 bands in r²SCAN. r²SCAN's barrier is from single points on the deciding structures, at 520 eV with 2×2×2 k-points. HSE06's adds to each of those the change from r²SCAN to HSE06 in the 64-site cell, where both relaxed the forms and the bands. HSE06 had no search of its own. The barrier has no spin polarisation. Single points at 420 eV, with the searches' k-points, then tested the lowest form and the highest saddle against r²SCAN's triplet and, if that lay under 2.5 eV above, against a start with opposite spins. Warnings about magnetism can come from those. A charged cell has a uniform background, and no correction, which would nearly cancel in a barrier. There is no zero-point, thermal, spin–orbit or added dispersion term.", "known_errors": "Against measured barriers of interstitials, r²SCAN missed 13 in covalent semiconductors, mostly silicon, by 0.11 eV on average (at worst 0.75 too low); 5 of H, Li and He in TiO₂, SnO₂ and In₂O₃ by 0.42 eV on average (at worst 1.15 too low); and 10 loosely measured ones, most in nitrides, by 0.43 eV on average (at worst 1.15 too low). HSE06 did about as well. None was of a halogen or in HfO₂, ZrO₂ or Al₂O₃, and a measured barrier can include trapping or be along a harder direction. The search can miss a lower form or path. A second one, with other random starts and twice the effort, moved 3 of 97 barriers by over 0.1 eV. VASP, on the same structures, came within 0.02 eV of 18 r²SCAN barriers of closed-shell defects in hosts with a gap, on average, and 0.11 at worst.", "migration_barrier_eV": {"r2SCAN": 0.39, "HSE06": 0.43}, "r2SCAN_barrier_is_for_travel": "in all three dimensions", "directions": {"about": "These are r²SCAN's as relaxed, and those by extent count from form A. Directions and planes are in the conventional cell, and stand for their equivalents, which together may span more dimensions than one path does. All but the lowest had a lighter search, and so are upper bounds.", "r2SCAN_barriers_by_extent_of_travel_eV": {"in all three dimensions": 0.46}}, "path": {"about": "Structures and energies here are r²SCAN's as relaxed, before the final single points, and energies count from form A. A letter stands for all of a form's copies by symmetry, and a hop may be taken either way. Up to five of the lowest forms are listed, with those on the path. Other atoms than those named may lie well off their sites. A hop's end can differ from its form's energy, since with few k-points the copies do, and since nearly alike structures count as one form.", "forms": {"A": {"r2SCAN_energy_eV": 0.0, "is": "As between the sites, with a displaced Te atom 2.6 Å from it. Nearest to the guest are 3 Zn at 2.36 to 2.46 Å and 1 Te at 2.57 Å."}, "B": {"r2SCAN_energy_eV": 0.01, "is": "As between the sites. Nearest to the guest are 2 Zn at 2.32 to 2.47 Å and 2 Te at 2.75 to 2.76 Å."}, "C": {"r2SCAN_energy_eV": 0.1, "is": "As between the sites, with a displaced Te atom 2.5 Å from it. Nearest to the guest are 3 Zn at 2.39 to 2.48 Å and 1 Te at 2.54 Å."}, "D": {"r2SCAN_energy_eV": 0.18, "is": "As between the sites. Nearest to the guest are 2 Zn at 2.33 to 2.39 Å and 1 Te at 2.55 Å."}, "E": {"r2SCAN_energy_eV": 0.21, "is": "As on a site of Te, with a displaced Te atom 3.2 Å from it. Nearest to the guest are 4 Zn at 2.37 to 2.44 Å."}, "F": {"r2SCAN_energy_eV": 0.23, "is": "As on a site of Te, with a displaced Te atom 3.5 Å from it. Nearest to the guest are 4 Zn at 2.36 to 2.42 Å."}, "G": {"r2SCAN_energy_eV": 0.32, "is": "As on a site of Te, with a displaced Te atom 3.3 Å from it. Nearest to the guest are 4 Zn at 2.37 to 2.43 Å."}}, "hops": [{"hop": 1, "between": ["A", "E"], "largest_moves": "Te by 1.5 Å, Zn by 1.1 Å, Te by 1.1 Å and As by 1.0 Å", "r2SCAN_energies_along_it_eV": [0.0, 0.11, 0.24, 0.37, 0.27, 0.24, 0.21]}, {"hop": 2, "between": ["F", "G"], "largest_moves": "Te by 1.5 Å", "r2SCAN_energies_along_it_eV": [0.23, 0.3, 0.4, 0.27, 0.22]}, {"hop": 3, "between": ["F", "F"], "largest_moves": "Te by 1.7 Å, Te by 1.2 Å and Te by 1.2 Å", "r2SCAN_energies_along_it_eV": [0.24, 0.28, 0.34, 0.35, 0.38, 0.31, 0.23]}, {"hop": 4, "between": ["A", "A"], "largest_moves": "As by 2.3 Å, Te by 1.5 Å and Te by 1.5 Å", "r2SCAN_energies_along_it_eV": [0.0, 0.07, 0.19, 0.38, 0.43, 0.46, 0.43, 0.32, 0.23, 0.13, 0.1], "is_the_highest": true}, {"hop": 5, "between": ["A", "A"], "largest_moves": "Te by 1.9 Å", "r2SCAN_energies_along_it_eV": [0.0, 0.05, 0.2, 0.05, -0.07, -0.08]}], "a_sequence_of_hops_that_repeats": [1, 2, 3, 2, 1, 4, 5], "at_the_highest_saddle": "Nearest to the guest are 2 Zn at 2.30 to 2.45 Å and 1 Te at 2.60 Å."}, "r2SCAN_as_relaxed_by_sites_in_the_supercell_eV": {"64": 0.43, "128": 0.47, "64, for the larger cell's form and saddle": 0.43}, "structures": {"about": "The cells are the host's r²SCAN ones. The atoms are those within 4.5 Å of the guest, in Å from it, as r²SCAN relaxed them. The saddle needn't lie beside the lowest form.", "space_group": "F-43m (216)", "conventional_cell_ang": [[6.114, 0.0, 0.0], [0.0, 6.114, 0.0], [0.0, 0.0, 6.114]], "supercell_ang": [[0.0, 12.227, 12.227], [12.227, 0.0, 12.227], [12.227, 12.227, 0.0]], "lowest_form": ["As 0.00 0.00 0.00", "Zn -0.80 -2.06 0.82", "Zn -0.88 1.03 -2.02", "Zn 2.05 1.03 0.88", "Te 1.86 -0.30 -1.75", "Te -2.38 -0.51 2.40", "Te -2.46 2.69 -0.67", "Te 0.69 2.69 2.46", "Zn -3.85 1.05 0.85", "Zn -0.83 1.05 3.87", "Zn -0.84 4.12 0.86", "Te -2.30 -3.59 -0.73", "Te 0.74 -3.59 2.32", "Te -2.28 -0.51 -3.71", "Te 3.72 -0.51 2.29", "Zn 2.60 -2.51 -2.59"], "highest_saddle": ["As 0.00 0.00 0.00", "Zn -0.56 -0.54 2.17", "Zn 0.31 -2.36 -0.57", "Te 1.99 1.67 -0.10", "Zn -0.22 2.65 -1.27", "Te -2.19 -2.08 0.39", "Zn 3.07 -0.32 -1.50", "Te -1.84 1.19 -2.79", "Zn -3.35 -0.36 -1.20", "Te 1.39 -1.79 -2.91", "Te -1.86 1.25 3.50", "Te 1.26 -1.88 3.49", "Zn -0.26 -0.29 -4.32"]}, "warnings_in_any_run_including_those_set_aside": {"cutoff_below_recommended": "The cutoff of 420 eV is below the recommended 500 eV.", "barrier_in_doubt": "The path is highest at an end point, so it has no barrier, to the accuracy of force_tolerance.", "neb_end_point": "The last end point has a residual force of 0.149 eV/Å, so the barrier from this end point is underestimated.", "lost_moment": "An atom or the cell lost its initial magnetic moment."}, "run_times": ["a first look at one charge, with several r²SCAN relaxations side by side, in our DFT code (65 atoms): 1,541 s on 16 vCPUs (AMD EPYC).", "a stretch of the search, which is many r²SCAN relaxations and elastic bands, in our DFT code, 11 runs (65 to 129 atoms): 4,370 to 6,783 s each on 16 vCPUs (AMD EPYC).", "r²SCAN single point, in our DFT code, 2 runs (65 atoms): 82 to 91 s each on 16 vCPUs (AMD EPYC).", "r²SCAN single point, at the higher cutoff and on the finer mesh, in our DFT code, 8 runs (129 atoms): 227 to 292 s each on 16 vCPUs (AMD EPYC).", "relaxations in r²SCAN and then in HSE06, in our DFT code, 3 runs (65 atoms): 437 to 530 s each on 16 vCPUs (AMD EPYC).", "elastic bands in r²SCAN and then in HSE06, with their ends' relaxations, in our DFT code, 5 runs (65 atoms): 743 to 1,955 s each on 32 vCPUs (AMD EPYC, Intel Xeon).", "HSE06 single point, in our DFT code (65 atoms): 336 s on 16 vCPUs (AMD EPYC).", "r²SCAN single points that test a closed shell against spin-polarised states, in our DFT code (129 atoms): 509 s on 16 vCPUs (AMD EPYC).", "r²SCAN and HSE06 single points that test a closed shell against spin-polarised states, in our DFT code, 2 runs (65 atoms): 1,834 to 2,377 s each on 16 vCPUs (AMD EPYC)."]}